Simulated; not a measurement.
{"formula": "Mn2RhPt", "space_group": "P4/mmm", "property": "electric field gradients and quadrupole couplings", "method": {"name": "r²SCAN", "program": "dft", "known_error": "These runs use the DFT code's usual PAW data, as the ground state did."}, "notes": ["The gradients are for atoms at rest. Vzz is the tensor's principal value of largest size. A coupling is the size of eQVzz/h, for the isotope's tabulated quadrupole moment Q (Stone, IAEA, INDC(NDS)-0833, 2021).", "Spin–orbit coupling is left out, which can move the gradients at and beside Pt. In our tests it moved some heavy elements' by next to nothing, and Bi's in Bi₂Se₃ by over half.", "We haven't compared a gradient at Pt with measurement, so the known error doesn't cover it.", "The gradients are those of the magnetic state, whose order, uneven filling of the orbitals or slight distortion can give a site a gradient or an asymmetry that the structure's symmetry forbids. Where it makes a site's atoms differ, the largest is given. An NQR line leaves out the hyperfine field of that order, which would split it.", "The remaining notes are on the crystal's structure and ground state.", "r²SCAN can give a metal moments that are too large, or that the real one lacks, and can choose the wrong order.", "r²SCAN's large moments on Mn made several metals' volumes over 5% too large in our tests."], "caution": "Some of these results are doubtful; see the notes after them.", "structure": {"cell": {"a": 3.955, "c": 3.633}, "sites": [["Mn", "2e", 0, 0.5, 0.5], ["Rh", "1a", 0, 0, 0], ["Pt", "1c", 0.5, 0.5, 0]], "relaxed_in": "r²SCAN", "starting_structure": "a calculated one from the Open Quantum Materials Database"}, "values": {"sites": {"Mn": {"Vzz_1e21_V_per_m2": -1.42, "asymmetry": 0.09, "isotope": "55Mn", "quadrupole_coupling_size_MHz": 11.3, "highest_NQR_line_MHz": 3.38}, "Rh": {"Vzz_1e21_V_per_m2": 2.66, "asymmetry": 0.0}, "Pt": {"Vzz_1e21_V_per_m2": 10.4, "asymmetry": 0.0, "Vzz_axis": "along c"}}}, "ground_state": {"method": "r²SCAN", "program": "dft", "energy_above_hull_meV_per_atom": 1, "magnetic_order": "antiferromagnetic"}, "notes_on_the_results": {"notes": ["By Löwdin's projections in the DFT code, Pt's d orbitals hold 9.08 electrons, and dxy + dx²−y² − (dxz + dyz)/2 − dz² is −0.08, with z along the axis of Vzz. These counts move charge from anions to cations, so they compare only between sites with like neighbours, and to about 0.03 electron. A positive imbalance makes Vzz more positive, but uneven p orbitals, which aren't counted, often outweigh it.", "The gradient at Pt is what is left of large parts that cancel.", "At Mn and Rh, a coarser mesh of k-points may change the gradient by up to a quarter, or by 0.04 × 10²¹ V/m² where it is small.", "The remaining notes are on the crystal's structure and ground state.", "The crystal's relaxation moved far from the starting structure."]}, "run_times": {"this_property": ["r²SCAN single point with electric field gradients (4 atoms, 17,248 k-points, spin-polarised): 1.8 min on 16 vCPUs (Intel Xeon).", "r²SCAN single point with electric field gradients on a coarser k-mesh as a check (4 atoms, 6,750 k-points, spin-polarised): 75 s on 4 vCPUs (Intel Xeon).", "r²SCAN single point (4 atoms, 3,600 k-points, spin-polarised): 32 s on 16 vCPUs (Intel Xeon).", "Together these used 43 vCPU-minutes."]}}